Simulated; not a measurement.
{"formula": "Ca2GeSe3", "space_group": "Immm", "property": "large polarons", "method": {"name": "r²SCAN+rVV10, by Fröhlich's model and Feynman's solution of it, from the band masses, the Born charges and the vibrations at Γ, with the response to a field in r²SCAN", "program": "dft", "known_error": "In our tests on six simple semiconductors and halides, the electrons' coupling lay within 20% of the value that follows from measurements in five (listed by Devreese, arXiv:cond-mat/0004497) and was half of it in CuCl (whose measured phonon we took from memory), and holes, edges of d or f bands and compounds of Pb, Bi or Po weren't tested."}, "notes": ["The remaining notes are on the crystal's structure and ground state.", "The gap in r²SCAN+rVV10 is typically 20 to 30% too narrow, by our tests."], "caution": "Some of these results are doubtful; see the notes after them.", "values": {"electron_frohlich_coupling": null, "electron_polaron_binding_meV": null, "electron_polaron_mass_m_e": null, "hole_frohlich_coupling": null, "hole_polaron_binding_meV": null, "hole_polaron_mass_m_e": null, "mean_longitudinal_polar_phonon_meV": null}, "structure": {"cell": {"a": 4.121, "b": 5.812, "c": 12.395}, "sites": [["Ca", "4i", 0, 0, 0.3336], ["Ge", "2a", 0, 0, 0], ["Se", "2d", 0.5, 0, 0.5], ["Se", "4j", 0.5, 0, 0.1613]], "relaxed_in": "r²SCAN+rVV10", "starting_structure": "a calculated one from the Alexandria database"}, "ground_state": {"method": "r²SCAN+rVV10", "program": "dft", "energy_above_hull_meV_per_atom": 68, "magnetic_order": "none"}, "notes_on_the_results": {"notes": ["A vibration at Γ is imaginary, at 122i cm⁻¹, so the crystal would distort. That vibration's kinetic energy is 53% Ge and 47% Se. The model can't be solved with that vibration. ε∞, which doesn't depend on the vibrations, is 9.30."]}, "run_times": {"this_property": ["r²SCAN+rVV10 finite-difference Γ-point phonons with their ground state (6 atoms, 120 k-points): 35 s on 16 vCPUs (Intel Xeon).", "r²SCAN DFPT permittivity and Born charges with their ground state (6 atoms, 120 k-points, 540-point k-mesh for the density and further k-points of its own for the field's response): 34 s on 16 vCPUs (AMD EPYC).", "r²SCAN+rVV10 single point with band energies, 5 runs (6 atoms, 64 k-points): from 7 s (bands at 22 k-points) to 15 s (bands at 91 k-points) on 4 vCPUs (Intel Xeon), summing to 53 s.", "r²SCAN+rVV10 single point with band energies (6 atoms, 64 k-points, bands at 197 k-points): 8 s on 16 vCPUs (Intel Xeon).", "Together these used 24 vCPU-minutes."]}}